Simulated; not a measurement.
{"formula": "Ba3As2S8", "space_group": "P2_1/c", "property": "electric field gradients and quadrupole couplings", "method": {"name": "r²SCAN+rVV10", "program": "dft", "known_error": "In our tests on 74 crystals, 83 quadrupole couplings of various elements lay typically 10% from the measured ones, and within 25% four times in five, though small ones can be far off."}, "notes": ["The gradients are for atoms at rest. Vzz is the tensor's principal value of largest size. A coupling is the size of eQVzz/h, for the isotope's tabulated quadrupole moment Q (Stone, IAEA, INDC(NDS)-0833, 2021). A site's number counts its element's sites in the structure's order.", "The remaining notes are on the crystal's structure and ground state.", "The gap in r²SCAN+rVV10 is typically 20 to 30% too narrow, by our tests."], "caution": "The crystal's structure or ground state is in some doubt; see the notes after the results.", "structure": {"cell": {"a": 17.508, "b": 6.679, "c": 11.896, "beta": 90.21}, "sites": [["Ba", "4e", 0.0731, 0.0171, 0.3288], ["Ba", "4e", 0.2467, 0.5621, 0.4727], ["Ba", "4e", 0.4259, 0.5126, 0.1519], ["As", "4e", 0.1412, 0.5138, 0.1673], ["As", "4e", 0.3581, 0.046, 0.3315], ["S", "4e", 0.0821, 0.5113, 0.3279], ["S", "4e", 0.0815, 0.733, 0.0651], ["S", "4e", 0.1206, 0.2242, 0.0932], ["S", "4e", 0.2457, 0.0811, 0.4039], ["S", "4e", 0.2539, 0.6317, 0.1998], ["S", "4e", 0.3764, 0.0495, 0.1518], ["S", "4e", 0.4091, 0.7287, 0.8961], ["S", "4e", 0.4268, 0.2119, 0.8988]], "relaxed_in": "r²SCAN+rVV10", "starting_structure": "a guess, made by putting other elements into another crystal's structure, and relaxing or resizing it with learned potentials"}, "values": {"sites": {"Ba1": {"Vzz_1e21_V_per_m2": -4.68, "asymmetry": 0.46, "isotope": "137Ba", "quadrupole_coupling_size_MHz": 26.7, "highest_NQR_line_MHz": 13.8}, "Ba2": {"Vzz_1e21_V_per_m2": 3.25, "asymmetry": 0.49, "isotope": "137Ba", "quadrupole_coupling_size_MHz": 18.5, "highest_NQR_line_MHz": 9.63}, "Ba3": {"Vzz_1e21_V_per_m2": -5.61, "asymmetry": 0.73, "isotope": "137Ba", "quadrupole_coupling_size_MHz": 32.0, "highest_NQR_line_MHz": 17.4}, "As1": {"Vzz_1e21_V_per_m2": -1.63, "asymmetry": 0.66, "Vzz_axis": "towards a neighbouring S", "isotope": "75As", "quadrupole_coupling_size_MHz": 12.2, "highest_NQR_line_MHz": 6.55}, "As2": {"Vzz_1e21_V_per_m2": -1.22, "asymmetry": 0.8, "Vzz_axis": "towards a neighbouring S", "isotope": "75As", "quadrupole_coupling_size_MHz": 9.2, "highest_NQR_line_MHz": 5.07}, "S1": {"Vzz_1e21_V_per_m2": 19.4, "asymmetry": 0.02, "isotope": "33S", "quadrupole_coupling_size_MHz": 32.6, "highest_NQR_line_MHz": 16.3}, "S2": {"Vzz_1e21_V_per_m2": 19.6, "asymmetry": 0.05, "isotope": "33S", "quadrupole_coupling_size_MHz": 32.9, "highest_NQR_line_MHz": 16.5}, "S3": {"Vzz_1e21_V_per_m2": 21.7, "asymmetry": 0.02, "isotope": "33S", "quadrupole_coupling_size_MHz": 36.4, "highest_NQR_line_MHz": 18.2}, "S4": {"Vzz_1e21_V_per_m2": 21.6, "asymmetry": 0.09, "isotope": "33S", "quadrupole_coupling_size_MHz": 36.3, "highest_NQR_line_MHz": 18.2}, "S5": {"Vzz_1e21_V_per_m2": 21.7, "asymmetry": 0.05, "isotope": "33S", "quadrupole_coupling_size_MHz": 36.3, "highest_NQR_line_MHz": 18.2}, "S6": {"Vzz_1e21_V_per_m2": 21.7, "asymmetry": 0.03, "isotope": "33S", "quadrupole_coupling_size_MHz": 36.4, "highest_NQR_line_MHz": 18.2}, "S7": {"Vzz_1e21_V_per_m2": 19.5, "asymmetry": 0.02, "isotope": "33S", "quadrupole_coupling_size_MHz": 32.7, "highest_NQR_line_MHz": 16.4}, "S8": {"Vzz_1e21_V_per_m2": 19.8, "asymmetry": 0.04, "isotope": "33S", "quadrupole_coupling_size_MHz": 33.2, "highest_NQR_line_MHz": 16.6}}}, "ground_state": {"method": "r²SCAN+rVV10", "program": "dft", "energy_above_hull_meV_per_atom": 0, "magnetic_order": "none"}, "notes_on_the_results": {"notes": ["By Löwdin's projections, As1's p orbital along the axis of Vzz holds 0.92 electrons, and the two across it 0.92 each on average; As2's p orbital along the axis of Vzz holds 0.92 electrons, and the two across it 0.92 each on average. These counts move charge from anions to cations, so they compare only between sites with like neighbours, and to about 0.03 electron. In our tests an imbalance of under 0.2 electron followed the gradient poorly.", "The remaining notes are on the crystal's structure and ground state.", "Learned potentials relaxed some other structures of this formula and put them higher, and DFT didn't calculate them, so one may still be lower."]}, "run_times": {"this_property": ["r²SCAN+rVV10 single point with electric field gradients (52 atoms, 36 k-points): 51 s on 16 vCPUs (AMD EPYC).", "r²SCAN+rVV10 single point (52 atoms, 36 k-points): 62 s on 16 vCPUs (AMD EPYC).", "Together these used 30 vCPU-minutes."]}}